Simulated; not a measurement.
{"formula": "SrBPO5", "space_group": "P3_121", "property": "lattice thermal conductivity", "of": {"temperature_K": 300}, "method": {"name": "the phonons' Boltzmann equation with three-phonon, four-phonon and isotope scattering, and wave-like tunnelling between branches, on forces from r²SCAN", "program": "The DFT code, phono3py 4.13 and FourPhonon 1.3, with our own scripts for the force constants", "known_error": "In our test of r²SCAN near 300 K on 7 crystals with such strongly damped phonons, it was typically a factor of 1.4 from the measured value, and mostly too low."}, "notes": ["The conductivity is a mean over directions, for the perfect lattice as it is at 0 K, whether or not that survives to this temperature.", "The force constants were fitted to the forces in 58 randomly displaced supercells, with Born charges found by perturbation theory with r²SCAN.", "The strongest bonds set the cubic forces' share, which says little of a loosely held atom.", "The carriers' medians are weighted by the heat that each mode carries, and that of the free path needn't be the product of the other two. These medians follow whichever modes still carry the heat, so more scattering can raise them.", "The carriers' speed along a direction is only its part that way, and the figures that name no direction are of the mean.", "Branches are counted from the lowest at each wavevector.", "The phonons' mesh has 343 wavevectors, and a listed mode's share of the heat is that of all its equivalent wavevectors together. The modes nearest Γ also stand for the longer waves that the mesh misses, so their shares, and those of the lowest frequencies, depend on the mesh. The four-phonon rates are sampled at random, so the lifetime and share of a mode that is scattered mostly that way can be far off.", "Tunnelling between branches is in the conductivity, and is left out of the shares of the heat and of the medians.", "The grains' walls are taken to scatter every phonon. The values by axis within one grain have the bulk crystal's tunnelling.", "An element's sites are numbered in the order in which the structure lists them.", "Wavevectors q are in the reciprocal axes of the conventional cell.", "The remaining notes are on the crystal's structure and ground state.", "The gap in r²SCAN is typically 20 to 30% too narrow, by our tests."], "caution": "Some of these results are doubtful; see the notes after them.", "values": {"conductivity_W_per_m_K": 1.8, "conductivity_by_axis_W_per_m_K": {"a": 0.95, "b": 0.95, "c": 3.4}, "isotopically_pure_conductivity_W_per_m_K": 1.8, "conductivity_in_100_nm_grains_W_per_m_K": 1.6, "conductivity_by_axis_within_one_100_nm_grain_W_per_m_K": {"a": 0.92, "b": 0.92, "c": 3.1}, "frequency_below_which_heat_is_carried_in_100_nm_grains_cm-1": {"50%": 182, "90%": 678}, "percent_of_heat_by_the_lowest_three_branches_in_100_nm_grains": 25, "lattice_thermal_diffusivity_mm2_per_s": 0.8, "isochoric_heat_capacity_MJ_per_m3_K": 2.18, "heat_carriers": {"median_free_path_nm": 2.6, "median_speed_km_per_s": 2.9, "median_lifetime_ps": 0.97, "percent_of_heat_capacity_that_carries_half_the_heat": 4.1}, "heat_carriers_along_the_best_direction": {"median_speed_km_per_s": 3.1, "median_lifetime_ps": 0.88, "percent_of_heat_capacity_that_carries_half_the_heat": 2.6}, "heat_carriers_along_the_worst_direction": {"median_speed_km_per_s": 1.6, "median_lifetime_ps": 1.3, "percent_of_heat_capacity_that_carries_half_the_heat": 1.0}, "frequency_below_which_heat_is_carried_cm-1": {"50%": 144, "90%": 643}, "percent_of_heat_by_frequency_cm-1": {"0 to 100": 41, "100 to 200": 14, "200 to 300": 11, "300 to 400": 2, "400 to 500": 9, "500 to 600": 6, "600 to 700": 9, "700 to 800": 5, "over 800": 3}, "percent_of_heat_by_branch": {"1": 14, "2": 14, "3": 3, "4": 8, "5": 3, "6": 1, "7 to 72": 57}, "modes_that_carry_the_most_heat": [{"branch": 1, "at": "q = (0, 0, 1/7)", "equivalent_wavevectors": 2, "frequency_cm-1": 25, "speed_km_per_s": 3.8, "lifetime_ps": 28, "percent_of_heat": 5.0}, {"branch": 4, "at": "q = (1/7, 0, 0)", "equivalent_wavevectors": 6, "frequency_cm-1": 52, "speed_km_per_s": 5.8, "lifetime_ps": 3.3, "percent_of_heat": 4.5}, {"branch": 2, "at": "q = (0, 0, 1/7)", "equivalent_wavevectors": 2, "frequency_cm-1": 26, "speed_km_per_s": 3.5, "lifetime_ps": 30, "percent_of_heat": 4.4}, {"branch": 1, "at": "q = (1/7, 0, 1/7)", "equivalent_wavevectors": 6, "frequency_cm-1": 39, "speed_km_per_s": 3.4, "lifetime_ps": 5.2, "percent_of_heat": 2.1}, {"branch": 2, "at": "q = (1/7, 0, 0)", "equivalent_wavevectors": 6, "frequency_cm-1": 31, "speed_km_per_s": 3.6, "lifetime_ps": 3.3, "percent_of_heat": 1.7}, {"branch": 1, "at": "q = (1/7, 1/7, 1/7)", "equivalent_wavevectors": 12, "frequency_cm-1": 52, "speed_km_per_s": 2.7, "lifetime_ps": 3.4, "percent_of_heat": 1.3}, {"branch": 19, "at": "q = (1/7, 2/7, 2/7)", "equivalent_wavevectors": 12, "frequency_cm-1": 202, "speed_km_per_s": 8.0, "lifetime_ps": 0.31, "percent_of_heat": 0.9}, {"branch": 1, "at": "q = (1/7, 0, 2/7)", "equivalent_wavevectors": 6, "frequency_cm-1": 56, "speed_km_per_s": 2.9, "lifetime_ps": 4.0, "percent_of_heat": 0.9}], "heat_capacity_weighted_anharmonic_linewidth_percent_of_frequency": 4.0, "that_linewidth_without_four_phonon_scattering_percent": 2.6, "cubic_forces_at_classical_thermal_displacements_percent_of_harmonic": 13, "four_phonon_percent_of_heat_carrying_phonons_scattering": 21, "tunnelling_percent_of_conductivity": 30}, "structure": {"cell": {"a": 6.864, "c": 6.823}, "sites": [["Sr", "3a", 0.3936, 0, "1/3"], ["B", "3a", 0.9013, 0, "1/3"], ["P", "3b", 0.4047, 0, "5/6"], ["O", "3b", 0.9557, 0, "5/6"], ["O", "6c", 0.1381, 0.5869, 0.3119], ["O", "6c", 0.1498, 0.3373, 0.0387]], "relaxed_in": "r²SCAN", "starting_structure": "a measured one from the Crystallography Open Database"}, "ground_state": {"method": "r²SCAN", "program": "dft", "energy_above_hull_meV_per_atom": 0, "magnetic_order": "none"}, "notes_on_the_results": {"notes": ["The conductivity would be 33% higher without four-phonon scattering, and 3% lower in the relaxation-time approximation.", "Our own correction for the longest sound waves, which phono3py's mesh samples poorly, gives 6% of the conductivity.", "Tunnelling isn't calculated again for the mean values without four-phonon scattering, with one isotope of each element and in grains, but is held at 0.53 W/(m K).", "By the fitted force constants, the lowest optical mode at Γ is 25 cm⁻¹, with 92% of its kinetic energy on O (68% on O1 and 13% on O3); and the lowest mode of the waves that double the cell, at M, is 51 cm⁻¹, with 82% of its kinetic energy on O (80% on O1). Under 40 cm⁻¹ the fit can be off by tens of cm⁻¹, and can hide a weak instability.", "At 300 K its phonons are strongly damped. Heat then also shifts their frequencies, which is left out, and can change the value by a third or more.", "The widths and the four-phonon share may be too high, and the conductivity too low, since the crystal has stiff bonds, with phonons up to 1267 cm⁻¹, and where such bonds swing, as in a molecular ion, this method can overstate four-phonon scattering.", "A separate calculation of its harmonic spectrum, by frozen waves, found no imaginary mode at its own wavevectors."]}, "run_times": {"this_property": ["Drawing of randomly displaced supercells: 3 s on 4 vCPUs (AMD EPYC).", "r²SCAN single point, 48 runs: from 8 s (120 atoms, 2 k-points) to 30 s (120 atoms, 2×2×2 k-mesh) on 16 vCPUs (AMD EPYC), summing to 11 min.", "r²SCAN single point, 14 runs: from 11 s (72 atoms, 2 k-points) to 25 s (72 atoms, 4 k-points) on 4 vCPUs (AMD EPYC), summing to 4.6 min.", "r²SCAN DFPT permittivity and Born charges with their ground state (24 atoms, 48 k-points, further k-points of its own for the field's response): 15 s on 16 vCPUs (AMD EPYC).", "phono3py and FourPhonon, phonon Boltzmann transport with three-phonon scattering and randomly sampled four-phonon processes, after a fit of force constants to given forces (24 atoms, 343 three-phonon q-points): 4.5 min on 16 vCPUs (Intel Xeon).", "Together these used 4.5 vCPU-hours."]}}